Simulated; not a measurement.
{"formula": "BaPdSb2", "space_group": "Cmcm", "property": "surface energy and work function", "of": {"face": "(1 3 1)", "termination": "Pd, with Sb at 0.57 Å beneath it as cut"}, "method": {"name": "r²SCAN+rVV10 on a slab", "program": "dft", "known_error": "In our r²SCAN tests, work functions were 0.2 eV too low on average and up to 0.7 (37 faces of 16 crystals), and five elements' mean surface energies within 21% of measurement; compounds' are untested."}, "notes": ["The surface stress is rough: in our test on one face of a metal, it went from 0.8 to 1.9 N/m with the mesh and the thickness.", "The cut breaks 13.5 Ba–Sb (3.61 to 3.71 Å), 8.1 Ba–Pd (3.78 to 3.83 Å), 5.4 Pd–Sb (2.72 Å) and 1.4 Sb–Sb (2.93 Å) bonds per nm², for the two new faces together.", "The slab is bare and stoichiometric. A learned potential (PET-OMat) chose its cut and starting positions, from which r²SCAN+rVV10 relaxed it. A reconstruction may have been missed, and no other thickness was tried.", "The values leave out spin–orbit coupling."], "structure": {"cell": {"a": 4.911, "b": 18.561, "c": 4.913}, "sites": [["Ba", "4c", 0, 0.1069, 0.25], ["Pd", "4c", 0, 0.3132, 0.25], ["Sb", "4c", 0, 0.4572, 0.25], ["Sb", "4c", 0, 0.7495, 0.25]], "relaxed_in": "r²SCAN+rVV10", "starting_structure": "a calculated one from the Materials Project", "slab": {"atoms": 32, "thickness_A": 12.1, "surface_cell": {"a": 6.95, "b": 10.78, "gamma": 99.3}}}, "values": {"surface_energy_J_per_m2": 0.69, "work_function_eV": 3.77, "tensile_surface_stress_averaged_over_directions_N_per_m": 0.6, "outer_atoms_move_out_from_slab_middle_A": {"Pd": -0.78}}, "ground_state": {"method": "r²SCAN+rVV10", "program": "dft", "energy_above_hull_meV_per_atom": 0, "magnetic_order": "none"}, "run_times": {"this_property": ["The learned potential PET-OMat, first guess at the structure, which DFT may not use (8 atoms): 7 s on 4 vCPUs (Intel Xeon).", "The learned potential PET-OMat, screening and relaxations of candidate slabs, 3 runs (at most 112 atoms): from 24 s (1 face) to 1.7 min (13 faces) on 16 vCPUs (Intel Xeon), summing to 2.5 min.", "r²SCAN+rVV10 relaxation in a fixed cell, 3 runs (cell with vacuum): from 26 s (16 atoms, 64 k-points, 5 steps) to 74 s (32 atoms, 24 k-points, 4 steps) on 16 vCPUs (AMD EPYC), summing to 2.6 min.", "r²SCAN+rVV10 single point, 6 runs: from 19 s (8 atoms, 847 k-points) to 69 s (32 atoms, 48 k-points, cell with vacuum) on 16 vCPUs (AMD EPYC), summing to 3.9 min.", "Together these used 2.4 vCPU-hours.", "These runs were for 3 cuts of its faces together."]}}